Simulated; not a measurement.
{"material": "amorphous As₄₀S₃₅Te₂₅", "nominal_atomic_percent": {"As": 40.0, "S": 35.0, "Te": 25.0}, "how_its_cells_were_made": "A learned potential (a NEP) cooled 6 melts of about 100 atoms (starting temperature 1200 K) at 0.7 K/ps, under 0.3 GPa, and another, PET-MAD, annealed them. VASP, in r²SCAN+rVV10 without spin, then relaxed each glass's atoms and volume at 0 K. The melts were cooled under a load, which was chosen to bring six trial glasses near their measured densities. So fast a quench leaves more disorder than a real glass has, and the composition may really crystallise or unmix.", "cell": "Number 5 of 5. One cell's values scatter about the glass's.", "atoms_in_the_cell": {"As": 40, "S": 35, "Te": 25}, "structure": {"method": "A learned potential's quench, last relaxed in r²SCAN+rVV10 by our DFT code.", "cubic_cell_side_angstrom": 14.229, "positions_angstrom": {"As": [[8.66, 8.38, 8.5], [7.85, 7.79, 10.76], [9.67, 0.7, 6.1], [13.02, 10.49, 4.26], [13.24, 0.56, 4.59], [7.87, 12.19, 8.06], [3.77, 2.22, 14.16], [8.55, 10.08, 13.2], [1.6, 5.07, 0.34], [3.46, 9.06, 4.68], [2.21, 12.63, 4.18], [5.83, 13.51, 8.61], [3.72, 3.69, 11.07], [6.9, 1.07, 1.7], [2.96, 12.83, 10.44], [12.34, 7.89, 8.91], [11.72, 1.84, 7.02], [7.57, 8.18, 2.37], [11.75, 9.62, 10.76], [13.97, 8.94, 13.53], [12.15, 5.54, 1.18], [3.25, 1.44, 7.49], [3.61, 7.39, 2.83], [5.99, 1.26, 5.08], [1.98, 7.17, 11.59], [10.23, 1.18, 0.27], [1.47, 3.46, 5.05], [6.4, 5.5, 3.83], [0.75, 9.38, 6.84], [13.54, 4.71, 9.34], [11.75, 10.38, 1.08], [6.0, 12.0, 13.98], [13.79, 12.78, 10.4], [8.09, 13.15, 11.74], [12.34, 2.41, 13.97], [10.52, 13.29, 10.95], [5.89, 6.58, 9.79], [9.26, 6.17, 13.5], [5.11, 9.78, 0.49], [12.49, 1.7, 10.85]], "S": [[5.51, 2.23, 3.1], [6.42, 6.29, 1.69], [6.72, 8.62, 13.7], [4.21, 5.77, 4.31], [1.29, 12.01, 9.15], [8.31, 14.22, 2.99], [12.74, 6.41, 10.58], [5.9, 9.74, 2.64], [11.75, 8.57, 13.84], [12.94, 8.93, 5.91], [10.95, 12.0, 12.58], [13.87, 9.88, 11.41], [11.89, 9.02, 2.9], [13.8, 0.58, 9.38], [11.22, 5.05, 13.36], [13.03, 3.47, 1.6], [2.32, 2.44, 12.43], [4.47, 2.66, 6.03], [2.86, 3.61, 1.52], [0.35, 8.12, 8.67], [13.92, 3.47, 11.16], [4.48, 11.74, 9.18], [2.07, 7.76, 6.02], [7.4, 7.45, 4.52], [1.41, 2.79, 7.24], [8.09, 11.6, 0.55], [7.64, 10.98, 11.28], [9.41, 6.27, 11.21], [2.05, 10.37, 3.54], [4.34, 2.33, 9.39], [6.49, 0.05, 10.62], [3.95, 12.92, 5.38], [13.94, 10.78, 0.65], [0.81, 1.7, 3.79], [8.97, 0.01, 8.12]], "Te": [[10.93, 3.13, 9.2], [7.44, 4.19, 13.64], [3.73, 8.98, 10.79], [9.37, 2.45, 2.45], [11.01, 12.08, 5.0], [12.38, 13.51, 2.32], [2.23, 5.37, 9.6], [11.4, 3.79, 5.26], [1.13, 6.68, 2.38], [8.94, 2.29, 12.43], [0.2, 12.97, 6.02], [10.0, 5.46, 2.62], [11.85, 11.57, 8.97], [3.63, 6.27, 13.38], [2.85, 11.05, 12.44], [13.79, 0.24, 0.08], [2.72, 14.16, 0.82], [6.96, 4.64, 8.45], [7.0, 11.57, 5.66], [8.13, 2.8, 5.68], [9.22, 6.03, 7.55], [6.08, 8.52, 8.01], [5.08, 13.09, 1.94], [13.72, 5.18, 5.57], [9.15, 10.0, 4.97]]}}, "density": {"method": "The volume that VASP's r²SCAN+rVV10 gave after the learned potential's quench.", "known_error": "It was about 4% under the measured density in 32 chalcogenide glasses and films.", "g_per_cm3": 4.21}, "thermal_conductivity": {"method": "Calculated by the harmonic theory of Allen and Feldman, in r²SCAN+rVV10 without spin, by our plane-wave PAW DFT code. That relaxed the cell's atoms again at its volume, to 0.003 eV/Å, and found its force constants by perturbation theory, at 300 eV and Γ. They were interpolated to 4×4×4 wavevectors, with the long-ranged forces of the Born charges. A mode's diffusivity sums its couplings to the others by the heat flux, and we gave that sum's delta function a Gaussian's standard deviation of 0.45 meV, which is four spacings of the lower half of the modes. The modes have Bose–Einstein statistics, and the structure is frozen at every temperature. Anharmonicity, the long free paths of sound waves, any electrons' heat and a film's interfaces are left out.", "known_error": "It usually reads low, and it failed its check on changes. For about 35 chalcogenide glasses and films at room temperature, it gave a median of about 0.75 of the measured value, and 0.6 to 1.15 for eight in ten. Most bulk selenides read about 0.7, as did Ge₂Sb₂Te₅, the best-measured film, while one laboratory's films and two Te-rich glasses mostly read high. It followed the changes among bulk Ge–Ga–Se glasses, but among like tellurides it did worse than assuming none. Other temperatures are unchecked, and many such glasses soften or crystallise below 600 K.", "at_300_k_w_per_m_k": 0.153, "along_x_y_and_z_at_300_k_w_per_m_k": [0.149, 0.146, 0.163], "by_temperature_w_per_m_k": {"100 K": 0.137, "150 K": 0.145, "200 K": 0.149, "250 K": 0.151, "300 K": 0.153, "400 K": 0.154, "500 K": 0.155, "600 K": 0.155}}, "dielectric_response": {"method": "Perturbation theory in r²SCAN+rVV10 by our DFT code, on one shifted k-point, with the ions' part from the harmonic modes at Γ. One soft mode can dominate that part in a cell.", "known_error": "These weren't checked against measurements, and defect levels in a quenched cell's gap can inflate them. In 99 chalcogenide cells the electronic constant was a median 6% above that of a method in VASP, and the static one 9%. In this cell, the program warned that the k-points may be too few for this response.", "electronic_dielectric_constant": 9.91, "static_dielectric_constant": 16.3, "mean_born_charges_e": {"As": 1.6, "S": -1.54, "Te": -0.4}}, "notes_on_the_results": {"remarks": ["One melt gave no relaxation. The relaxation stalled."]}, "run_times": ["r²SCAN+rVV10 relaxation, perturbation theory with a field and Allen–Feldman sums in our DFT code (100 atoms): 701 s on 16 vCPUs (AMD EPYC)."]}